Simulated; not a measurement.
{"formula": "CeVO4Cl", "space_group": "C2/m", "property": "spin–orbit splittings at the band edges", "method": {"name": "r²SCAN with spin–orbit coupling", "program": "dft", "known_error": "In our tests on 11 semiconductors with no atom heavier than tellurium, r²SCAN's split-off energies were typically 5% under the measured ones (in Carrier and Wei, arXiv:cond-mat/0403409), while its gaps are usually too narrow, and its spin splittings have had only one test against measurement (Sakano et al., arXiv:1205.3005)."}, "notes": ["The bands, and so the gap, were made self-consistent with spin–orbit coupling, with no atom moved.", "The crystal has an inversion, which with time reversal keeps every level twofold, so no band's spins are split.", "Coordinates of k are in the reciprocal axes of the conventional cell.", "The remaining notes are on the crystal's structure and ground state.", "The gap in r²SCAN is typically 20 to 30% too narrow, by our tests."], "values": {"r²SCAN_gap_without_the_coupling_eV": 1.37, "r²SCAN_gap_with_the_coupling_eV": 1.27, "valence_top_at": "Γ", "conduction_bottom_at": "zone-boundary point k = (1, 0, −0.5)", "valence_spin_splitting_meV": 0, "valence_spin_splitting_coefficient_α_eV_Å": 0, "conduction_spin_splitting_meV": 0, "conduction_spin_splitting_coefficient_α_eV_Å": 0}, "structure": {"cell": {"a": 10.136, "b": 7.108, "c": 6.718, "beta": 106.1}, "sites": [["Ce", "4i", 0.2341, 0, 0.1277], ["V", "4i", 0.3628, 0, 0.7291], ["O", "4i", 0.2851, 0, 0.4725], ["O", "4i", 0.4654, 0, 0.2243], ["O", "8j", 0.1917, 0.3145, 0.1453], ["Cl", "4i", 0.0165, 0, 0.7661]], "relaxed_in": "r²SCAN", "starting_structure": "a calculated one from the Alexandria database"}, "ground_state": {"method": "r²SCAN", "program": "dft", "energy_above_hull_meV_per_atom": 0, "magnetic_order": "none"}, "notes_on_the_results": {"notes": ["Without the coupling, the conduction edge at the zone-boundary point k = (0, 0, 0.5) has three levels within 122 meV. With it, the second pair of levels there lies 115 meV higher than the first, and the third 158 meV higher. The closest fit to one threefold level has a split-off energy of 75 meV. That doesn't count as a value, since they may be unrelated f levels of Ce.", "Without the coupling, the valence edge isn't a threefold level that lies clear of the other bands, so it gets no split-off energy."]}, "run_times": {"this_property": ["r²SCAN+SOC single point with band energies (14 atoms, 48 k-points, with a search for the band edges over many further k-points): 14 s on 16 vCPUs (AMD EPYC)."]}}